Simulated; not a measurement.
{"formula": "SrRh2As2", "space_group": "I4/mmm", "property": "surface energy and work function", "of": {"face": "(0 0 1)", "terminations": ["Sr, with As at 1.67 Å beneath it as cut", "As, with 2 Rh at 1.38 Å beneath it as cut"]}, "method": {"name": "r²SCAN on a slab", "program": "our DFT code", "known_error": "In our r²SCAN tests, work functions were 0.2 eV too low on average and up to 0.7 (37 faces of 16 crystals), and five elements' mean surface energies within 21% of measurement; compounds' are untested."}, "notes": ["The surface stress is rough: in our test on one face of a metal, it went from 0.8 to 1.9 N/m with the mesh and the thickness.", "The cut breaks 24.5 Sr–As (3.31 Å) bonds per nm², for the two new faces together.", "The slab's two sides differ, so its energy and stress are their means, and any pair of numbers is in the order of the terminations.", "The slab is bare and stoichiometric. A learned potential (PET-OMat) chose its cut and starting positions, from which r²SCAN relaxed it, with its middle held. A reconstruction may have been missed, and no other thickness was tried.", "The remaining notes are on the crystal's structure and ground state.", "A real form can lie above another if it is made at high pressure or temperature. DFT can also misrank two forms, as r²SCAN puts rutile above anatase, and hcp Co above bcc."], "structure": {"cell": {"a": 4.044, "c": 12.202}, "sites": [["Sr", "2a", 0, 0, 0], ["Rh", "4d", 0, 0.5, 0.25], ["As", "4e", 0, 0, 0.3629]], "relaxed_in": "r²SCAN", "starting_structure": "a calculated one from the Materials Project", "slab": {"atoms": 15, "thickness_A": 18.3, "surface_cell": {"a": 4.04, "b": 4.04, "gamma": 90.0}}}, "values": {"mean_surface_energy_J_per_m2": 0.71, "work_function_eV": [2.94, 4.5], "mean_tensile_surface_stress_averaged_over_directions_N_per_m": 0.8, "outer_atoms_move_out_from_slab_middle_A": [{"Sr": -0.31}, {"As": 0.01}]}, "ground_state": {"method": "r²SCAN", "program": "our DFT code", "energy_above_hull_meV_per_atom": 8, "magnetic_order": "none"}, "repeats": [{"of": "a slab", "report": ["VASP repeated this slab, with its atoms where our DFT code left them. Its figures, with our DFT code's in brackets, are: surface energy 0.71 J/m² (0.71 J/m²); surface stress 0.8 N/m (0.8 N/m); work function 2.94 and 4.50 eV (2.94 and 4.50 eV).", "Its runs were for 2 slabs together."]}], "notes_on_the_results": {"notes": ["Another cut of this face gives 0.67 J/m².", "The remaining notes are on the crystal's structure and ground state.", "The crystal lies 8 meV per atom above another structure of this formula, one from our own calculations in space group P2_1/c."]}, "run_times": {"this_property": ["The learned potential PET-OMat, first guess at the structure, which DFT may not use (5 atoms): 8 s on 4 vCPUs (AMD EPYC).", "The learned potential PET-OMat, screening and relaxations of candidate slabs, 3 runs (at most 112 atoms): from 31 s (1 face) to 1.9 min (12 faces) on 16 vCPUs (AMD EPYC), summing to 3.0 min.", "Our DFT code, r²SCAN relaxation in a fixed cell, 5 runs (cell with vacuum): from 14 s (15 atoms, 81 k-points, 4 steps) to 49 s (25 atoms, 45 k-points, 6 steps) on 16 vCPUs (AMD EPYC), summing to 3.2 min.", "Our DFT code, r²SCAN single point, 4 runs: from 35 s (5 atoms, 2,156 k-points) to 58 s (5 atoms, 2,254 k-points) on 4 vCPUs (AMD EPYC), summing to 3.1 min.", "Our DFT code, r²SCAN single point, 6 runs: from 21 s (10 atoms, 1,100 k-points) to 63 s (25 atoms, 98 k-points, cell with vacuum) on 16 vCPUs (AMD EPYC), summing to 4.2 min.", "Together these used 3.0 vCPU-hours.", "These runs were for 5 cuts of its faces together."]}}